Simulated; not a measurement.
{"material": "amorphous SiO₂/largely crystalline HfO₂ with an oxide layer of 75% Sm and 25% Al", "family": "dipole layers between amorphous silica and largely crystalline hafnia", "design": {"dopant": "Sm", "codopant": "Al", "share": 25}, "added_cations_1e14_per_cm2": {"Al": 1.81, "Sm": 5.44}, "method": "Learned potentials made this structure. NEP89 quenched the two films, and PET-MAD relaxed them, and then, with every mass set to 25 u, melted the middle of the stack at 5000 K, held it at 3200 K for 4.5 ps, cooled it to 1400 K in 9 ps and then to 100 K, and relaxed it. r²SCAN in our DFT code at 500 eV (PAW, Γ point, dipole correction) then relaxed it for up to 12 steps, towards 0.12 eV/Å. Atoms tagged 0 stayed where the potentials put them, and those tagged 2 moved as one body. The undoped stacks' and crystalline oxides' values were calculated beforehand in our DFT code, with the same PAW files. A threshold shift is the vacuum step of a blank, which is the same stack with a layer of HfO₂, less this stack's. The learned potential is poor for open 4f shells, so it melted Y in place of Sm, and only the DFT relaxation tells the two apart. There Sm is trivalent, with its 4f electrons held in the core, so their levels are left out of the gap.", "check_against_measurements": "This method missed its check: for six elements, differences between mean shifts were 0.32 V off, where 0.25 was allowed and predicting no change gives 0.44. That supports a large change's direction, and not its size. The other quantities are unchecked. Measured with Al alone, in other stacks: +40 mV for each 10¹⁴/cm² (Suarez-Segovia et al., IEEE Electron Device Letters), and +0.12 V for 0.56 nm of its oxide (Zheng et al., IEEE Transactions on Electron Devices, 2022). No measured shift was compared for Sm.", "limits": "There is no silicon channel, gate metal or fixed charge, and the layer was put at the interface by hand. The potentials have no explicit long-range electrostatics. PET-MAD's energies favour large dipoles more than r²SCAN's do, so it probably exaggerates differences between layers. The slab's free faces can set its gap. The melt's height is fixed by an assumed volume for each oxide, which the added thickness mostly repeats.", "note": "This is one small glass. Its step scatters from glass to glass by 0.6 to 1.2 V, depending on the layer, so only the mean of many is a prediction. A state's shares are as our DFT code divides it among the atoms, and another division would give other shares.", "caution": "Some of these results are doubtful; see the notes after them.", "zero_of_the_shifts": "The blank only adds HfO₂ to HfO₂, which should shift nothing, yet its vacuum step lies 0.26 ± 0.05 V from that of the stack with no layer, for an unknown cause. So the zero of these shifts is unsure by about that much, and those from the blank were mostly more negative than the measured ones.", "threshold_shift_of_all_cells_V": {"mean": -0.41, "standard_error": 0.08, "cells": 128, "mean_from_the_stack_with_no_layer": -0.145}, "r2SCAN": {"vacuum_step_hafnia_less_silica_eV": -0.095, "slab_gap_eV": 3.611, "highest_filled_state_shares": {"O": 0.96, "Si": 0.0, "Hf": 0.04, "Sm": 0.0, "Al": 0.0}, "lowest_empty_state_shares": {"O": 0.5, "Si": 0.09, "Hf": 0.05, "Sm": 0.36, "Al": 0.0}, "threshold_shift_V": -1.494, "largest_force_left_eV_per_angstrom": 0.061, "dopants": {"Al": {"effective_coordination_number": 3.99, "oxygen_bond_angstrom": 1.789, "share_of_its_oxygens_on_Si": 0.12, "share_of_its_oxygens_on_Hf": 0.75}, "Sm": {"effective_coordination_number": 5.73, "oxygen_bond_angstrom": 2.342, "share_of_its_oxygens_on_Si": 0.25, "share_of_its_oxygens_on_Hf": 0.75}}, "Si_O_Si_bridges": 42, "oxygens_on_one_Si": 12, "O_O_bonds": 0}, "structure_from_the_learned_potentials": {"cell_angstrom": [10.5, 10.5, 29.0], "elements": "O Si O O Si O O O O O O O Si Si O O Si Si O O Si O O O O O O Si Si O Si Si O Si Si Si O Si O O O Si Si O O O O O Si Si O O Si Si O O O O O O Si O O O O Si O O O O Si O O O O Hf O O Hf O O O O O O O Hf O O O O O O Hf O O O O Hf O O O Hf Hf O O Hf Hf O O O O O O O O Hf O Hf O Hf Hf O Hf O Hf O Hf O Hf Hf O Hf O O Hf O Hf Hf O O Hf O Hf O O O O Sm O O Al Sm O O Al O Sm Sm Sm O O Sm O", "tags": "11101010001001110000010010011111101100010101111100010010000101001011001012222211221111222121212211221211112221111112122212222121211121212221121111111111111111111111", "positions_angstrom": [[9.799, 6.508, 10.559], [1.772, 7.808, 11.958], [0.449, 3.729, 15.087], [10.174, 3.996, 5.221], [2.62, 2.368, 11.797], [6.128, 1.006, 5.699], [2.373, 2.966, 10.267], [4.032, 7.667, 8.322], [0.287, 7.834, 7.537], [8.171, 8.088, 7.886], [2.657, 8.446, 13.156], [9.475, 1.37, 5.612], [5.433, 10.312, 6.593], [3.088, 4.275, 9.513], [9.938, 8.916, 9.803], [9.755, 0.333, 11.623], [9.619, 8.668, 8.287], [2.504, 10.096, 6.855], [2.319, 4.42, 5.6], [2.261, 8.677, 6.053], [0.765, 8.012, 5.992], [7.184, 6.883, 10.056], [1.303, 0.606, 6.482], [10.314, 9.224, 5.382], [5.737, 0.019, 12.43], [5.412, 8.695, 6.276], [7.575, 3.194, 5.523], [8.328, 6.9, 11.234], [2.164, 8.927, 14.687], [4.474, 4.479, 10.348], [4.783, 0.316, 11.146], [0.198, 2.518, 14.008], [10.284, 4.194, 9.902], [4.936, 7.294, 7.018], [4.815, 4.273, 11.94], [0.643, 5.609, 10.607], [6.409, 2.52, 7.825], [6.594, 1.3, 8.886], [6.242, 6.45, 7.465], [1.961, 5.449, 9.676], [8.523, 5.543, 8.445], [9.708, 9.29, 11.348], [10.264, 0.127, 6.266], [7.986, 1.49, 9.65], [6.237, 3.617, 12.463], [4.15, 4.557, 17.411], [4.491, 9.467, 10.287], [5.463, 1.385, 10.119], [9.132, 2.937, 5.93], [0.816, 5.0, 5.853], [6.099, 10.469, 8.076], [2.389, 8.05, 10.47], [6.217, 2.586, 6.2], [9.75, 4.507, 8.319], [7.356, 3.935, 15.005], [9.269, 3.171, 7.534], [0.504, 5.069, 7.451], [4.152, 6.164, 6.142], [0.719, 6.55, 5.289], [2.998, 7.788, 15.519], [3.755, 4.588, 6.372], [4.911, 5.708, 12.651], [2.544, 9.824, 8.447], [3.454, 4.271, 7.936], [0.397, 8.588, 12.145], [7.463, 6.754, 8.458], [1.193, 2.393, 12.634], [3.327, 0.922, 11.653], [3.888, 0.28, 6.452], [4.923, 3.544, 5.874], [3.367, 8.744, 9.378], [9.679, 10.195, 7.729], [5.702, 10.085, 17.592], [2.747, 2.473, 21.759], [0.021, 2.465, 21.954], [4.151, 7.715, 22.249], [2.779, 0.716, 23.71], [8.031, 0.717, 23.71], [9.408, 9.963, 15.282], [7.997, 9.02, 16.229], [0.015, 5.962, 21.958], [8.025, 4.216, 23.725], [10.266, 10.099, 17.234], [0.553, 8.879, 14.843], [5.304, 2.138, 15.27], [6.341, 7.64, 13.952], [9.398, 4.212, 22.249], [2.775, 4.214, 23.72], [0.34, 0.71, 23.769], [9.4, 7.224, 19.894], [2.739, 5.959, 21.762], [3.608, 3.376, 12.57], [7.988, 5.959, 21.764], [8.387, 5.555, 19.17], [7.998, 2.475, 21.764], [0.022, 9.46, 21.95], [4.041, 0.746, 20.1], [7.907, 10.383, 13.915], [1.489, 2.464, 23.341], [8.028, 7.713, 23.714], [8.358, 8.451, 11.766], [5.587, 7.719, 23.779], [2.787, 9.63, 19.573], [5.781, 3.728, 16.544], [1.86, 3.615, 19.266], [9.561, 4.17, 20.138], [4.151, 4.216, 22.249], [6.74, 2.468, 23.346], [5.268, 9.464, 21.957], [2.791, 2.223, 17.073], [5.255, 9.664, 15.063], [2.493, 6.132, 18.386], [1.467, 0.758, 19.206], [4.388, 4.239, 20.05], [8.032, 1.307, 16.373], [0.337, 7.713, 23.774], [6.585, 5.519, 13.704], [5.591, 0.716, 23.772], [9.403, 7.711, 22.246], [5.584, 4.216, 23.778], [4.437, 0.606, 16.364], [4.157, 0.718, 22.245], [2.776, 7.712, 23.716], [6.735, 5.965, 23.349], [5.272, 2.468, 21.956], [4.366, 5.921, 18.878], [5.264, 5.967, 21.963], [6.048, 8.514, 18.98], [2.746, 9.463, 21.761], [1.373, 0.743, 16.93], [4.942, 7.61, 15.561], [5.474, 5.622, 15.452], [1.488, 9.46, 23.341], [8.082, 5.891, 12.432], [7.998, 9.463, 21.762], [0.228, 2.394, 19.666], [0.334, 4.211, 23.775], [9.408, 0.712, 22.244], [6.738, 9.464, 23.343], [9.516, 0.894, 20.155], [5.208, 2.178, 17.847], [1.484, 5.96, 23.345], [4.243, 8.012, 19.953], [3.712, 2.522, 19.147], [2.611, 10.448, 15.233], [7.362, 4.301, 17.777], [1.372, 6.175, 11.979], [5.116, 7.455, 17.516], [9.867, 9.431, 19.314], [7.74, 9.56, 18.84], [6.599, 6.608, 19.311], [6.435, 9.416, 13.688], [1.746, 4.29, 17.135], [0.12, 2.43, 17.641], [9.231, 2.621, 13.252], [7.439, 10.357, 17.25], [10.019, 5.271, 17.861], [9.026, 3.439, 16.516], [7.038, 1.976, 13.892], [9.409, 2.231, 11.006], [3.041, 10.082, 17.631], [1.297, 8.348, 19.616], [0.932, 6.182, 19.805], [0.19, 1.207, 15.018]]}, "structure_after_r2SCAN": {"cell_angstrom": [10.5, 10.5, 29.0], "elements": "O Si O O Si O O O O O O O Si Si O O Si Si O O Si O O O O O O Si Si O Si Si O Si Si Si O Si O O O Si Si O O O O O Si Si O O Si Si O O O O O O Si O O O O Si O O O O Si O O O O Hf O O Hf O O O O O O O Hf O O O O O O Hf O O O O Hf O O O Hf Hf O O Hf Hf O O O O O O O O Hf O Hf O Hf Hf O Hf O Hf O Hf O Hf Hf O Hf O O Hf O Hf Hf O O Hf O Hf O O O O Sm O O Al Sm O O Al O Sm Sm Sm O O Sm O", "tags": "11101010001001110000010010011111101100010101111100010010000101001011001012222211221111222121212211221211112221111112122212222121211121212221121111111111111111111111", "positions_angstrom": [[9.829, 6.526, 10.485], [1.784, 7.758, 11.928], [0.623, 3.696, 14.887], [10.174, 3.996, 5.221], [2.657, 2.323, 11.703], [6.128, 1.006, 5.699], [2.388, 2.926, 10.183], [4.032, 7.667, 8.322], [0.287, 7.834, 7.537], [8.171, 8.088, 7.886], [2.706, 8.408, 13.075], [9.475, 1.37, 5.612], [5.433, 10.312, 6.593], [3.09, 4.266, 9.492], [9.961, 8.928, 9.793], [9.817, 0.278, 11.658], [9.619, 8.668, 8.287], [2.504, 10.096, 6.855], [2.319, 4.42, 5.6], [2.261, 8.677, 6.053], [0.765, 8.012, 5.992], [7.18, 6.864, 10.048], [1.303, 0.606, 6.482], [10.314, 9.224, 5.382], [5.802, -0.027, 12.326], [5.412, 8.695, 6.276], [7.575, 3.194, 5.523], [8.358, 6.86, 11.195], [2.224, 8.874, 14.613], [4.486, 4.468, 10.282], [4.803, 0.281, 11.09], [0.284, 2.458, 13.892], [10.322, 4.22, 9.872], [4.936, 7.294, 7.018], [4.831, 4.251, 11.86], [0.663, 5.62, 10.562], [6.409, 2.52, 7.825], [6.594, 1.3, 8.886], [6.242, 6.45, 7.465], [1.984, 5.45, 9.647], [8.523, 5.543, 8.445], [9.727, 9.246, 11.348], [10.264, 0.127, 6.266], [7.995, 1.404, 9.618], [6.259, 3.599, 12.319], [4.263, 4.479, 17.332], [4.503, 9.428, 10.253], [5.445, 1.391, 10.085], [9.132, 2.937, 5.93], [0.816, 5.0, 5.853], [6.099, 10.469, 8.076], [2.361, 8.024, 10.428], [6.217, 2.586, 6.2], [9.75, 4.507, 8.319], [7.353, 3.91, 14.855], [9.269, 3.171, 7.534], [0.504, 5.069, 7.451], [4.152, 6.164, 6.142], [0.719, 6.55, 5.289], [3.072, 7.751, 15.439], [3.755, 4.588, 6.372], [4.905, 5.678, 12.578], [2.544, 9.824, 8.447], [3.454, 4.271, 7.936], [0.392, 8.502, 12.137], [7.463, 6.754, 8.458], [1.223, 2.32, 12.5], [3.351, 0.873, 11.598], [3.888, 0.28, 6.452], [4.923, 3.544, 5.874], [3.355, 8.729, 9.367], [9.679, 10.195, 7.729], [5.75, 10.044, 17.4], [2.796, 2.49, 21.596], [0.07, 2.481, 21.791], [4.2, 7.731, 22.086], [2.828, 0.733, 23.547], [8.08, 0.733, 23.548], [9.481, 9.872, 15.147], [8.062, 8.961, 16.113], [0.064, 5.978, 21.795], [8.074, 4.232, 23.562], [10.302, 10.109, 17.05], [0.621, 8.763, 14.78], [5.277, 2.123, 15.131], [6.426, 7.559, 13.82], [9.447, 4.228, 22.087], [2.824, 4.23, 23.557], [0.389, 0.726, 23.606], [9.443, 7.201, 19.729], [2.788, 5.976, 21.599], [3.623, 3.344, 12.478], [8.037, 5.976, 21.601], [8.458, 5.545, 18.998], [8.047, 2.492, 21.601], [0.071, 9.476, 21.787], [4.07, 0.774, 19.928], [8.0, 10.237, 13.757], [1.538, 2.481, 23.179], [8.077, 7.729, 23.552], [8.366, 8.408, 11.724], [5.636, 7.736, 23.616], [2.858, 9.614, 19.42], [5.854, 3.676, 16.414], [1.962, 3.605, 19.092], [9.661, 4.179, 19.962], [4.2, 4.232, 22.086], [6.789, 2.484, 23.183], [5.317, 9.48, 21.794], [2.904, 2.158, 16.933], [5.326, 9.616, 14.885], [2.655, 6.159, 18.176], [1.45, 0.664, 19.05], [4.488, 4.253, 19.915], [8.032, 1.255, 16.139], [0.386, 7.729, 23.611], [6.605, 5.454, 13.595], [5.64, 0.732, 23.609], [9.452, 7.727, 22.083], [5.633, 4.232, 23.615], [4.475, 0.56, 16.216], [4.206, 0.734, 22.082], [2.825, 7.729, 23.554], [6.784, 5.981, 23.186], [5.321, 2.485, 21.794], [4.496, 5.931, 18.739], [5.313, 5.984, 21.8], [6.135, 8.518, 18.833], [2.794, 9.479, 21.598], [1.431, 0.727, 16.816], [5.016, 7.573, 15.426], [5.478, 5.579, 15.322], [1.537, 9.476, 23.179], [8.159, 5.805, 12.356], [8.046, 9.479, 21.599], [0.318, 2.386, 19.521], [0.383, 4.228, 23.613], [9.457, 0.728, 22.081], [6.787, 9.481, 23.181], [9.539, 0.964, 20.006], [5.337, 2.128, 17.71], [1.533, 5.976, 23.183], [4.337, 8.022, 19.795], [3.852, 2.562, 18.981], [2.66, 10.406, 15.086], [7.407, 4.285, 17.629], [1.379, 6.128, 11.952], [5.234, 7.436, 17.358], [9.956, 9.44, 19.182], [7.77, 9.621, 18.691], [6.678, 6.615, 19.154], [6.513, 9.314, 13.538], [1.911, 4.311, 16.877], [0.225, 2.412, 17.491], [9.293, 2.613, 13.217], [7.481, 10.336, 17.079], [10.042, 5.283, 17.654], [9.125, 3.462, 16.311], [7.045, 1.843, 13.773], [9.479, 2.219, 10.958], [3.09, 10.042, 17.477], [1.42, 8.3, 19.465], [1.03, 6.09, 19.638], [0.253, 1.158, 14.888]]}, "notes_on_the_results": {"known_limit": "Where our DFT code holds a lanthanide's 4f shell in the core, it uses pslibrary's PAW files with an added f projector. That projector was set by agreement with VASP, so a repeat in VASP isn't wholly independent. "}, "run_times": ["melt and quench of 2 cells with the learned potential PET-MAD, 64 runs (164 atoms): 2,030 to 4,439 s each on 4 vCPUs (AMD EPYC, Intel Xeon).", "r²SCAN relaxation in our DFT code, 128 runs (164 atoms): 111 to 1,265 s each on 16 vCPUs (AMD EPYC, Intel Xeon).", "HSE06 single point in our DFT code, 4 runs (164 atoms): 467 to 897 s each on 16 vCPUs (AMD EPYC, Intel Xeon)."]}